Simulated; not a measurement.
{"formula": "Sc4Ta2Al3C3", "space_group": "C2/c", "property": "electric field gradients and quadrupole couplings", "method": {"name": "r²SCAN", "program": "dft", "known_error": "In our tests on 74 crystals, 83 quadrupole couplings of various elements lay typically 10% from the measured ones, and within 25% four times in five, though small ones can be far off."}, "notes": ["The gradients are for atoms at rest. Vzz is the tensor's principal value of largest size. A coupling is the size of eQVzz/h, for the isotope's tabulated quadrupole moment Q (Stone, IAEA, INDC(NDS)-0833, 2021). A site's number counts its element's sites in the structure's order.", "Spin–orbit coupling is left out, which can move the gradients at and beside Ta. In our tests it moved some heavy elements' by next to nothing, and Bi's in Bi₂Se₃ by over half."], "caution": "Some of these results are doubtful; see the notes after them.", "structure": {"cell": {"a": 9.733, "b": 5.634, "c": 14.598, "beta": 103.31}, "sites": [["Sc", "8f", 0.1142, 0.0738, 0.0908], ["Sc", "8f", 0.214, 0.0892, 0.4092], ["Ta", "8f", 0.0616, 0.412, 0.9229], ["Al", "4e", 0, 0.8663, 0.25], ["Al", "8f", 0.1412, 0.4428, 0.2485], ["C", "4c", 0.25, 0.25, 0], ["C", "8f", 0.0783, 0.2654, 0.5]], "relaxed_in": "r²SCAN", "starting_structure": "a calculated one from the Open Quantum Materials Database"}, "values": {"sites": {"Sc1": {"Vzz_1e21_V_per_m2": 1.48, "asymmetry": 0.7, "isotope": "45Sc", "quadrupole_coupling_size_MHz": 7.89, "highest_NQR_line_MHz": 1.6}, "Sc2": {"Vzz_1e21_V_per_m2": 1.42, "asymmetry": 0.69, "isotope": "45Sc", "quadrupole_coupling_size_MHz": 7.53, "highest_NQR_line_MHz": 1.53}, "Ta": {"Vzz_1e21_V_per_m2": 8.77, "asymmetry": 0.42, "isotope": "181Ta", "quadrupole_coupling_size_MHz": 672, "highest_NQR_line_MHz": 142}, "Al1": {"Vzz_1e21_V_per_m2": -5.01, "asymmetry": 0.52, "Vzz_axis": "at 89° to its shortest bond (to Al)", "isotope": "27Al", "quadrupole_coupling_size_MHz": 17.8, "highest_NQR_line_MHz": 5.09}, "Al2": {"Vzz_1e21_V_per_m2": -4.93, "asymmetry": 0.53, "Vzz_axis": "at 89° to its shortest bond (to Al)", "isotope": "27Al", "quadrupole_coupling_size_MHz": 17.5, "highest_NQR_line_MHz": 4.99}, "C1": {"Vzz_1e21_V_per_m2": -1.24, "asymmetry": 0.25}, "C2": {"Vzz_1e21_V_per_m2": 0.86, "asymmetry": 0.26}}}, "ground_state": {"method": "r²SCAN", "program": "dft", "energy_above_hull_meV_per_atom": 60, "magnetic_order": "none"}, "notes_on_the_results": {"notes": ["By Löwdin's projections, Al1's p orbital along the axis of Vzz holds 1.08 electrons, and the two across it 0.68 each on average; Al2's p orbital along the axis of Vzz holds 1.08 electrons, and the two across it 0.68 each on average. These counts move charge from anions to cations, so they compare only between sites with like neighbours, and to about 0.03 electron. In our tests such counts followed large changes of a gradient, but not always those of about 10%.", "At Sc1, Sc2, Ta, C1 and C2, a coarser mesh of k-points may change the gradient by up to a quarter, or by 0.04 × 10²¹ V/m² where it is small."]}, "run_times": {"this_property": ["r²SCAN single point with electric field gradients, 2 runs (24 atoms): 32 s (243 k-points) and 47 s (540 k-points) on 16 vCPUs (Intel Xeon).", "r²SCAN single point (24 atoms, 243 k-points): 23 s on 16 vCPUs (AMD EPYC).", "Together these used 27 vCPU-minutes."]}}